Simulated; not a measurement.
{"subject": "A step of wet etching: the Si–C bond of Si(OH)₃–CH₃, attacked in water by HF, with no further water molecules", "context": "The cluster is a free molecule that stands for one site of a low-k organosilicate, with no lattice to hold it. The etchant is met in dilute HF. Clusters and etchants are crossed systematically, so this needn't be a workable etch, and one step's rate isn't a film's etch rate.", "cluster_smiles": "O[Si:1](O)(O)[CH3:2]", "etchant_smiles": "[FH:3]", "numbered_atoms": "1 is the centre, 2 leaves it, and 3 or an atom like it attacks. Protons on N, O, S and halogens are free to move, so the names are of the starting forms.", "total_charge": 0, "method": {"search": "A learned potential (OrbMol-v2), with a correction for the solvent that we fitted to DFT, searched at random for the complexes, intermediates and saddles, with protons passing directly or by way of the other molecules. It kept only paths on which the named etchant breaks the named bond, though a water may bind the centre too, and which leave the cluster's other bonds whole. So an attack by another of the molecules, on another bond or on a capping group may be faster. Most of that search ran on a quicker network that we taught to copy the potential, which then refined the lowest. All structures are closed shells, so no path by way of radicals, or of the solid's own electrons and holes, was searched.", "structures_and_vibrations": "B3LYP-D4 in PySCF, in a C-PCM continuum of water with SMD's radii (but at least 2 Å for metals), then converged the lowest candidates, followed each saddle downhill to both its ends by relaxations in short steps, and gave the vibrations, by differences of its forces. Its basis is def2-SVP on H to F, and def2-TZVP on heavier atoms without the main groups' f functions, with diffuse functions on N, chalcogens and halogens. Every structure, vibration and energy here is from DFT or beyond. ", "energies": "Final energies are single points by PySCF, in the def2-TZVPD basis with density fitting, in SMD's continuum of water at 25 °C, with SMD18's radii for Br and I and at least 2 Å for each metal. Elements past Kr have def2's scalar-relativistic core potentials, and there is no other relativity, no spin–orbit coupling and no counterpoise correction. The second continuum is C-PCM, with 1.2 times the van der Waals radii (1.32 Å for H, and at least 2.4 Å for metals) and no surface tensions. The values in a vacuum are on the same structures. There most ions with two or more negative charges don't bind their last electrons, which only the basis holds in. CCSD(T) is a composite estimate of its basis limit in a vacuum, with ωB97M-V's solvation energy added: Hartree–Fock in quadruple zeta, MP2's correlation extrapolated from triple and quadruple zeta (both by PySCF), and Psi4's DLPNO-CCSD(T) less its local MP2 in triple zeta, with its normal cut-offs, but for a tight one on pairs and looser ones on triples. The bases are jun-cc-pV(n+d)Z for H, B to F and Al to Cl, cc-pwCVnZ for the d block, and aug-cc-pwCVnZ less its highest diffuse shell for the heavier p block, with core potentials from Cu on. The d block's outer cores and the heavier p block's d shells are correlated, and other cores are frozen. On 14 small reactions of ours, the local approximation was 0.014 eV (0.6% of their mean size) from canonical CCSD(T) on average, and at most 0.04 eV (3%), and bound every complex a little too weakly.", "charges_and_bond_orders": "Charges, Wiberg's bond orders (both in intrinsic atomic orbitals) and frontier levels are ωB97M-V's in SMD. Atoms are numbered by their lines in that point's own structure, and angles are in degrees.", "free_energies": "A free energy adds to each method's energy the zero-point and thermal terms of a rigid rotor and harmonic oscillator, with Grimme's free-rotor entropy for soft modes, at 1 mol/L. Each state is the lowest arrangement that was found for it, with no symmetry number or entropy of conformers, so values are for one bond. Changes of conformer and of hydrogen bonds, the moves of protons away from an intermediate's centre or within the reactants' and products' complexes, and a metal's uptake of water are all taken to be fast.", "barriers_and_rates": "The barrier is the largest rise in free energy along the path, from the separate reactants, their complex, or any intermediate that is reached before that rise's top. B3LYP-D4, with estimated thermal terms, judges which minima off the path are so reached. But where such a minimum seemed deep enough to raise the barrier, and its way in lay within about 30 kJ/mol of that top, ωB97M-V at 25 °C settles it for all methods. Every method's barrier is along the path that is lowest by ωB97M-V, which needn't be its own lowest. Rates are Eyring's, with no tunnelling or recrossing. The continuum is that of pure water at 25 °C at every temperature, which is a rough stand-in for a hot or concentrated bath, and its own entropy is counted in the energy. Bringing molecules together costs a gas's entropy here, so a barrier from the separate reactants probably grows too fast with temperature, by roughly 15 kJ/mol in 100 K, and these rates give no reliable activation energy."}, "known_errors": "These calculations missed their check against measurements, in every method. On 31 measured rates of molecules in water, ωB97M-V's barriers are 13 kJ/mol (17%) off on average, which is over a hundredfold in rate. It orders 49 of 53 clearly different pairs of molecules' rates rightly, but its differences are about as far off as the measured ones are large. Against 19 etch rates of Si, Ge and their compounds, each taken as one site's barrier, it's 27 kJ/mol (30%) off, and orders only 16 of 21 clear pairs rightly, so it doesn't predict selectivities. Its 22 activation energies are 30 kJ/mol (51%) too low on average. No molecule tested an oxidation, fluoride's attack on Si, or any bond of Si or Ge but Si–O, and nothing tested HfO₂, ZrO₂, a low-k film or any III–V compound but AlN. In our own tests, three new searches in place of the one, with an earlier and less thorough way of following them up, moved 102 barriers by 4 kJ/mol (6%) on average, 13 of them by over 10, and by at most 26. Converging and vibrating the structures again in a triple-zeta basis on every atom moved 21 smaller cases' barriers by 1.2 kJ/mol (1.4%) on average, and by at most 4. The forces leave out the grid's response. Adding it, on a finer grid, moved 34 structures' free energies by 0.3 kJ/mol on average (0.4% of a typical barrier), and by at most 3.", "separate_reactants": {"about": "The zero of every level is the cluster alone at 1 mol/L, and the etchant together with its waters at 1 mol/L, each in the continuum.", "cluster": {"centre": "Si2", "centre's_charge": 1.86, "centre's_neighbours": [{"atoms": "Si2–C1", "group": "CH₃, which leaves", "length_ang": 1.842, "bond_order": 0.79, "charge": -0.95}, {"atoms": "Si2–O3", "group": "OH", "length_ang": 1.65, "bond_order": 0.74, "charge": -0.92, "hydrogen_bonds_accepted": 0, "angle_from_the_leaving_atom": 114}, {"atoms": "Si2–O4", "group": "OH", "length_ang": 1.65, "bond_order": 0.74, "charge": -0.92, "hydrogen_bonds_accepted": 0, "angle_from_the_leaving_atom": 114}, {"atoms": "Si2–O5", "group": "OH", "length_ang": 1.651, "bond_order": 0.75, "charge": -0.92, "hydrogen_bonds_accepted": 0, "angle_from_the_leaving_atom": 106}], "highest_filled_eV": -11.13, "lowest_empty_eV": 0.699}, "etchant_with_its_waters": {"molecules": "HF", "highest_filled_eV": -14.328}}, "mechanism": "associative: the centre takes a new group, and the bond breaks afterwards", "lowest_path_found": [{"point": "the reactants' complex", "molecules": "SiCH₆O₃ + HF", "free_energy_at_25_C_kJ_per_mol": {"ωB97M-V": 4.1, "PBE0-D3(BJ)": 0.5, "r²SCAN-D4": -0.3, "LC-ωPBE-D3(BJ)": 3.4, "CCSD(T)": 6.0, "ωB97M-V in C-PCM": 2.2}, "energy_without_thermal_terms_by_ωB97M-V_kJ_per_mol": -30.0, "centre": "Si2", "centre's_charge": 1.87, "centre's_neighbours": [{"atoms": "Si2–C5", "group": "CH₃, which leaves", "length_ang": 1.837, "bond_order": 0.81, "charge": -0.95}, {"atoms": "Si2–O1", "group": "OH", "length_ang": 1.644, "bond_order": 0.77, "charge": -0.91, "hydrogen_bonds_accepted": 0, "angle_from_the_leaving_atom": 107}, {"atoms": "Si2–O3", "group": "OH", "length_ang": 1.643, "bond_order": 0.76, "charge": -0.91, "hydrogen_bonds_accepted": 0, "angle_from_the_leaving_atom": 115}, {"atoms": "Si2–O4", "group": "OH", "length_ang": 1.668, "bond_order": 0.68, "charge": -0.85, "hydrogen_bonds_accepted": 1, "angle_from_the_leaving_atom": 113}]}, {"point": "saddle 1", "what": "Between the two ends of its descents, Si2–F6 forms and H13 moves from F6 to O1.", "unstable_mode_per_cm": "306i", "that_mode_mostly_changes": ["F6–H13", "Si2–F6"], "free_energy_at_25_C_kJ_per_mol": {"ωB97M-V": 97.6, "PBE0-D3(BJ)": 100.6, "r²SCAN-D4": 93.5, "LC-ωPBE-D3(BJ)": 100.2, "CCSD(T)": 109.2, "ωB97M-V in C-PCM": 102.9}, "energy_without_thermal_terms_by_ωB97M-V_kJ_per_mol": 54.5, "centre": "Si2", "centre's_charge": 1.85, "centre's_neighbours": [{"atoms": "Si2–C5", "group": "CH₃, which leaves", "length_ang": 1.839, "bond_order": 0.83, "charge": -0.93}, {"atoms": "Si2–O1", "group": "OH₂", "length_ang": 1.794, "bond_order": 0.48, "charge": -0.69, "hydrogen_bonds_accepted": 0, "angle_from_the_leaving_atom": 112}, {"atoms": "Si2–O3", "group": "OH", "length_ang": 1.66, "bond_order": 0.73, "charge": -0.93, "hydrogen_bonds_accepted": 0, "angle_from_the_leaving_atom": 104}, {"atoms": "Si2–O4", "group": "OH", "length_ang": 1.644, "bond_order": 0.78, "charge": -0.9, "hydrogen_bonds_accepted": 0, "angle_from_the_leaving_atom": 124}, {"atoms": "Si2–F6", "group": "F", "length_ang": 2.226, "bond_order": 0.2, "charge": -0.73, "hydrogen_bonds_accepted": 0, "angle_from_the_leaving_atom": 86}], "other_changing_bonds": [{"atoms": "F6–H13", "length_ang": 1.533, "bond_order": 0.15}]}, {"point": "intermediate 1", "what": "an adduct", "molecules": "SiCH₇O₃F", "free_energy_at_25_C_kJ_per_mol": {"ωB97M-V": 54.5, "PBE0-D3(BJ)": 59.8, "r²SCAN-D4": 52.1, "LC-ωPBE-D3(BJ)": 59.0, "CCSD(T)": 59.9, "ωB97M-V in C-PCM": 61.8}, "energy_without_thermal_terms_by_ωB97M-V_kJ_per_mol": 7.6, "centre": "Si2", "centre's_charge": 1.85, "centre's_neighbours": [{"atoms": "Si2–C5", "group": "CH₃, which leaves", "length_ang": 1.862, "bond_order": 0.78, "charge": -0.94}, {"atoms": "Si2–O1", "group": "OH₂", "length_ang": 1.889, "bond_order": 0.41, "charge": -0.66, "hydrogen_bonds_accepted": 0, "angle_from_the_leaving_atom": 117}, {"atoms": "Si2–O3", "group": "OH", "length_ang": 1.716, "bond_order": 0.63, "charge": -0.96, "hydrogen_bonds_accepted": 0, "angle_from_the_leaving_atom": 97}, {"atoms": "Si2–O4", "group": "OH", "length_ang": 1.676, "bond_order": 0.74, "charge": -0.91, "hydrogen_bonds_accepted": 0, "angle_from_the_leaving_atom": 124}, {"atoms": "Si2–F6", "group": "F", "length_ang": 1.73, "bond_order": 0.48, "charge": -0.66, "hydrogen_bonds_accepted": 0, "angle_from_the_leaving_atom": 94}]}, {"point": "saddle 2", "what": "Between the two ends of its descents, Si2–C5 breaks and H13 moves from O4 to C5.", "unstable_mode_per_cm": "1524i", "that_mode_mostly_changes": ["C5–H13", "O4–H13"], "free_energy_at_25_C_kJ_per_mol": {"ωB97M-V": 158.1, "PBE0-D3(BJ)": 152.4, "r²SCAN-D4": 140.2, "LC-ωPBE-D3(BJ)": 159.8, "CCSD(T)": 167.0, "ωB97M-V in C-PCM": 163.4}, "energy_without_thermal_terms_by_ωB97M-V_kJ_per_mol": 121.4, "centre": "Si2", "centre's_charge": 1.93, "centre's_neighbours": [{"atoms": "Si2–C5", "group": "CH₃, which leaves", "length_ang": 2.173, "bond_order": 0.4, "charge": -0.96}, {"atoms": "Si2–O1", "group": "OH", "length_ang": 1.65, "bond_order": 0.75, "charge": -0.9, "hydrogen_bonds_accepted": 0, "angle_from_the_leaving_atom": 91}, {"atoms": "Si2–O3", "group": "OH", "length_ang": 1.653, "bond_order": 0.75, "charge": -0.91, "hydrogen_bonds_accepted": 0, "angle_from_the_leaving_atom": 93}, {"atoms": "Si2–O4", "group": "OH₂", "length_ang": 1.768, "bond_order": 0.51, "charge": -0.78, "hydrogen_bonds_accepted": 0, "angle_from_the_leaving_atom": 78}, {"atoms": "Si2–F6", "group": "F", "length_ang": 1.662, "bond_order": 0.54, "charge": -0.63, "hydrogen_bonds_accepted": 0, "angle_from_the_leaving_atom": 169}], "other_changing_bonds": [{"atoms": "O4–H13", "length_ang": 1.175, "bond_order": 0.43}, {"atoms": "C5–H13", "length_ang": 1.447, "bond_order": 0.31}]}, {"point": "the products' complex", "molecules": "SiH₃O₃F + CH₄", "free_energy_at_25_C_kJ_per_mol": {"ωB97M-V": -111.4, "PBE0-D3(BJ)": -105.4, "r²SCAN-D4": -118.9, "LC-ωPBE-D3(BJ)": -105.8, "CCSD(T)": -112.9, "ωB97M-V in C-PCM": -113.2}, "energy_without_thermal_terms_by_ωB97M-V_kJ_per_mol": -140.7, "centre": "Si2", "centre's_charge": 2.02, "centre's_neighbours": [{"atoms": "Si2–C5", "group": "CH₄, which leaves", "length_ang": 3.798, "bond_order": 0, "charge": -0.68}, {"atoms": "Si2–O1", "group": "OH", "length_ang": 1.621, "bond_order": 0.77, "charge": -0.91, "hydrogen_bonds_accepted": 0}, {"atoms": "Si2–O3", "group": "OH", "length_ang": 1.625, "bond_order": 0.77, "charge": -0.91, "hydrogen_bonds_accepted": 0}, {"atoms": "Si2–O4", "group": "OH", "length_ang": 1.621, "bond_order": 0.77, "charge": -0.91, "hydrogen_bonds_accepted": 0}, {"atoms": "Si2–F6", "group": "F", "length_ang": 1.608, "bond_order": 0.62, "charge": -0.59, "hydrogen_bonds_accepted": 0}], "imaginary_modes_counted_as_real_per_cm": ["33i"]}], "barrier": {"at_25_C_kJ_per_mol": {"ωB97M-V": 158.1, "PBE0-D3(BJ)": 152.4, "r²SCAN-D4": 140.5, "LC-ωPBE-D3(BJ)": 159.8, "CCSD(T)": 167.0, "ωB97M-V in C-PCM": 163.4}, "range_over_the_methods_kJ_per_mol": 26.5, "that_range_as_percent_of_ωB97M-V's_barrier": 17, "by_ωB97M-V_it_runs": "from the separate reactants to saddle 2", "its_parts_by_ωB97M-V_kJ_per_mol": {"energy_in_a_vacuum": 131.4, "the_continuum": -10.1, "zero_point_energy": 3.5, "thermal_enthalpy": -4.9, "minus_T_times_entropy": 38.0}, "the_same_rise_by_the_structures'_B3LYP-D4_kJ_per_mol": 181.4}, "rates": [{"celsius": 25, "barrier_by_ωB97M-V_kJ_per_mol": 158.1, "log10_of_the_rate_per_second_with_1_mol_per_L_of_etchant": {"ωB97M-V": -14.9, "PBE0-D3(BJ)": -13.9, "r²SCAN-D4": -11.8, "LC-ωPBE-D3(BJ)": -15.2, "CCSD(T)": -16.5, "ωB97M-V in C-PCM": -15.8}, "log10_of_the_dilute_rate_constant_from_the_separate_reactants_by_ωB97M-V_L_per_mol_s": -14.9}, {"celsius": 80, "barrier_by_ωB97M-V_kJ_per_mol": 165.1, "log10_of_the_rate_per_second_with_1_mol_per_L_of_etchant": {"ωB97M-V": -11.6, "PBE0-D3(BJ)": -10.7, "r²SCAN-D4": -8.9, "LC-ωPBE-D3(BJ)": -11.8, "CCSD(T)": -12.9, "ωB97M-V in C-PCM": -12.3}}], "another_path": {"mechanism": "direct: no adduct of the new group was found to lie on the path", "points": ["the reactants' complex", {"point": "saddle 3", "what": "Between the two ends of its descents, Si2–F6 forms, Si2–C5 breaks and H13 moves from F6 to C5.", "unstable_mode_per_cm": "483i", "that_mode_mostly_changes": ["F6–H13", "C5–H13"], "free_energy_at_25_C_kJ_per_mol": {"ωB97M-V": 167.8, "PBE0-D3(BJ)": 163.3, "r²SCAN-D4": 149.3, "LC-ωPBE-D3(BJ)": 166.9, "CCSD(T)": 181.7, "ωB97M-V in C-PCM": 172.6}, "energy_without_thermal_terms_by_ωB97M-V_kJ_per_mol": 131.0, "centre": "Si2", "centre's_charge": 1.93, "centre's_neighbours": [{"atoms": "Si2–C5", "group": "CH₄, which leaves", "length_ang": 2.054, "bond_order": 0.39, "charge": -0.87}, {"atoms": "Si2–O1", "group": "OH", "length_ang": 1.628, "bond_order": 0.79, "charge": -0.89, "hydrogen_bonds_accepted": 0, "angle_from_the_leaving_atom": 114}, {"atoms": "Si2–O3", "group": "OH", "length_ang": 1.642, "bond_order": 0.73, "charge": -0.91, "hydrogen_bonds_accepted": 0, "angle_from_the_leaving_atom": 96}, {"atoms": "Si2–O4", "group": "OH", "length_ang": 1.63, "bond_order": 0.79, "charge": -0.9, "hydrogen_bonds_accepted": 0, "angle_from_the_leaving_atom": 113}, {"atoms": "Si2–F6", "group": "F", "length_ang": 2.209, "bond_order": 0.19, "charge": -0.69, "hydrogen_bonds_accepted": 1, "angle_from_the_leaving_atom": 75}], "other_changing_bonds": [{"atoms": "C5–H13", "length_ang": 1.229, "bond_order": 0.55}, {"atoms": "F6–H13", "length_ang": 1.391, "bond_order": 0.19}]}, "the products' complex"], "barrier_at_25_C_kJ_per_mol": {"ωB97M-V": 167.8, "PBE0-D3(BJ)": 163.3, "r²SCAN-D4": 149.6, "LC-ωPBE-D3(BJ)": 166.9, "CCSD(T)": 181.7, "ωB97M-V in C-PCM": 172.6}}, "net_reaction": {"about": "That bond's reaction with the neutral reagent, between separate molecules in the continuum with no explicit water, each at 1 mol/L but for water, which is pure. Against eight measured equilibria, ωB97M-V's net reactions are 28 kJ/mol (109%) too favourable for the four in which HF replaces a borate's OH, and 6 (47%) off on average for the rest. Against the NBS tables (Wagman et al., J. Phys. Chem. Ref. Data 11, Suppl. 2, 1982), ωB97M-V in SMD hydrates a lone HF 14 kJ/mol (43%) too weakly, and a water 4 kJ/mol (16%) too strongly, which by itself makes the side with HF too high.", "smiles": "C[Si](O)(O)O + F >> C + O[Si](O)(O)F", "free_energy_at_25_C_kJ_per_mol": {"ωB97M-V": -133.4, "PBE0-D3(BJ)": -126.5, "r²SCAN-D4": -139.9, "LC-ωPBE-D3(BJ)": -127.5, "CCSD(T)": -135.2, "ωB97M-V in C-PCM": -139.3}, "energy_without_thermal_terms_by_ωB97M-V_kJ_per_mol": -130.0}, "other_saddles_or_held_points": {"about": "These are the structures' own B3LYP-D4 energies, with no thermal terms, above the reactants' complex. None is on the paths above.", "list": [{"between": ["the products' complex", "an intermediate with the bond broken and nothing in its place"], "is_a_saddle": true, "energy_kJ_per_mol": 164.6, "changing_bonds_ang": ["Si–F 2.51"]}, {"between": ["the reactants' complex", "an intermediate with the bond broken and nothing in its place"], "is_a_saddle": true, "energy_kJ_per_mol": 187.4, "changing_bonds_ang": ["Si–C 2.07", "O–H 1.03", "C–H 1.18", "F–H 1.48", "F–H 1.59"]}]}, "starts_in_the_search": 15458, "series": ["Si–CH₃, with OH or F on the centre, in which what changes is the number of F groups on the centre", "Si–CH₃, with OH or OSiH₃ on the centre, in which what changes is the number of OSiH₃ groups on the centre", "Si–CH₃, with OH or CH₃ on the centre, in which what changes is the number of CH₃ groups on the centre", "Si(OH)₃ bound to an organic group, in which what changes is the group that leaves", "Si(OH)₃ bound to a bridging C, in which what changes is the group that leaves", "Si(OH)₃–CH₃ with each etchant"], "structures_ang": {"the separate cluster": ["C -1.303 -0.130 0.599", "Si 0.368 -0.042 -0.171", "O 1.531 -0.867 0.659", "O 0.465 -0.794 -1.636", "O 0.737 1.563 -0.290", "H -1.301 0.343 1.595", "H -1.620 -1.178 0.714", "H -2.048 0.391 -0.025", "H 1.711 -0.606 1.575", "H -0.128 -0.497 -2.342", "H 1.587 1.818 -0.679"], "the reactants' complex": ["O 0.733 -0.571 1.755", "Si 0.146 0.076 0.363", "O -1.045 1.176 0.632", "O -0.733 -1.066 -0.479", "C 1.584 0.710 -0.588", "F -3.138 -1.008 -1.164", "H 0.115 -0.940 2.406", "H -0.823 2.009 1.074", "H -0.304 -1.895 -0.745", "H 1.256 1.134 -1.550", "H 2.303 -0.100 -0.791", "H 2.107 1.496 -0.020", "H -2.201 -1.022 -0.892"], "saddle 1": ["O 1.448 -0.585 -0.509", "Si 0.007 0.355 -0.001", "O 0.808 1.514 0.877", "O -0.632 1.254 -1.220", "C -0.998 -0.547 1.248", "F -0.530 -1.307 -1.381", "H 2.265 -0.168 -0.842", "H 1.304 2.195 0.399", "H -1.043 0.711 -1.913", "H -2.001 -0.765 0.853", "H -1.092 0.049 2.168", "H -0.520 -1.506 1.499", "H 0.985 -1.201 -1.177"], "intermediate 1": ["O 1.521 -0.530 -0.718", "Si -0.141 0.217 -0.218", "O 0.809 1.334 0.672", "O -0.821 1.408 -1.182", "C -0.998 -0.554 1.244", "F -0.671 -1.011 -1.316", "H 2.324 -0.341 -0.202", "H 1.264 2.012 0.150", "H -1.359 1.067 -1.911", "H -2.018 -0.873 0.978", "H -1.047 0.126 2.107", "H -0.449 -1.459 1.556", "H 1.586 -1.396 -1.159"], "saddle 2": ["O -0.828 -1.520 0.973", "Si 0.034 -0.116 0.876", "O 1.686 -0.067 0.888", "O -0.802 1.402 0.526", "C -0.068 -0.149 -1.294", "F -0.067 0.155 2.512", "H -1.030 -1.970 0.140", "H 2.137 -0.166 0.037", "H -0.549 2.255 0.928", "H 0.283 0.642 -1.987", "H -1.024 -0.538 -1.677", "H 0.687 -0.944 -1.393", "H -0.458 1.015 -0.530"], "the products' complex": ["O 0.973 -0.658 -1.579", "Si 0.598 -1.482 -0.235", "O -0.988 -1.597 0.097", "O 1.506 -0.791 0.916", "C -0.698 2.047 0.305", "F 1.021 -3.025 -0.406", "H 0.490 -0.830 -2.402", "H -1.506 -0.790 0.242", "H 1.398 -1.058 1.842", "H -0.885 1.429 1.196", "H 0.386 2.149 0.152", "H -1.147 3.041 0.448", "H -1.148 1.566 -0.576"], "saddle 3": ["O 0.549 1.584 1.104", "Si 0.398 0.056 0.564", "O -0.315 -0.614 1.883", "O 1.648 -0.949 0.268", "C -1.184 -0.228 -0.715", "F 1.045 0.968 -1.340", "H 0.899 2.210 0.452", "H -0.405 -1.578 1.917", "H 2.164 -0.739 -0.527", "H -1.924 0.296 -0.099", "H -1.213 -1.320 -0.602", "H -1.476 -0.035 -1.768", "H -0.184 0.350 -1.136"]}, "run_times": ["search by a learned potential (OrbMol-v2) plus a model of solvation, 2 runs (11 to 13 atoms): 84 to 946 s each on 16 vCPUs (AMD EPYC).", "convergence of saddles, with the descents to their ends, by B3LYP-D4 in C-PCM water, in PySCF, 5 runs (13 atoms): 184 to 262 s each on 4 vCPUs (Intel Xeon).", "relaxation of the lowest candidates by B3LYP-D4 in C-PCM water, in PySCF, 7 runs (2 to 13 atoms): 12 to 170 s each on 4 vCPUs (AMD EPYC, Intel Xeon).", "vibrations by B3LYP-D4 in C-PCM water, in PySCF, 10 runs (2 to 13 atoms): 7 to 277 s each on 4 vCPUs (AMD EPYC, Intel Xeon).", "def2-TZVPD single points in PySCF, in four functionals in SMD water, and in ωB97M-V also in C-PCM and a vacuum, 11 runs (2 to 13 atoms): 11 to 180 s each on 4 vCPUs (AMD EPYC, Intel Xeon).", "search by a learned potential (OrbMol-v2) plus a model of solvation, 3 runs (2 to 8 atoms): 11 to 142 s each on 4 vCPUs (AMD EPYC)."]}